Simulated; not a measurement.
{"title": "SiH₂Cl₂(g) → SiHCl₂* + H*, at two bonded surface atoms (bare Si and bare Ge) on otherwise H-covered Si(110)", "sort": "dissociative adsorption", "process": "epitaxy on Si from the vapour, or its doping, pretreatment or contamination", "equation": "SiH₂Cl₂(g) → SiHCl₂* + H*", "surface": "H-covered Si(110): unreconstructed. Each dangling bond bears H, except at the reacting site. The site is two bonded surface atoms (Si and Ge), which are bare. What it costs to uncover a site isn't counted. In the equation, * marks a group on the surface.", "molecules": ["dichlorosilane"], "series": [{"series": "dissociative adsorption, as the site's atoms change (reaction: SiH₂Cl₂(g) → SiHCl₂* + H*; crystal: Si; face: (110); cover of the other sites: H; site: two bonded surface atoms)", "what_changes": "the site's atoms", "here": "at two bonded surface atoms (bare Si and bare Ge)"}, {"series": "dissociative adsorption, as the face changes (reaction: SiH₂Cl₂(g) → SiHCl₂* + H*; crystal: Si; cover of the other sites: H; site's atoms: Si and Ge)", "what_changes": "the face", "here": "(110), at two bonded surface atoms (bare Si and bare Ge)"}, {"series": "dissociative adsorption, as the reaction changes (crystal: Si; face: (110); cover of the other sites: H; at two bonded surface atoms (bare Si and bare Ge))", "what_changes": "the reaction", "here": "SiH₂Cl₂(g) → SiHCl₂* + H*"}], "method": {"slab": "The slab has 5 atomic layers, and was built at the bulk's r²SCAN+rVV10 lattice constants. Its lowest layer is held, as is the underside's ending of H. The top's reconstruction and cover were chosen, and weren't tested against others. For this record DFT relaxed all but the 24 held atoms of the slab's 82 (GeSi₅₉H₂₂), in a periodic cell of 11.53 by 10.87 Å at 90° (1.25 nm²) that is 27.5 Å high.", "dft": "Plane-wave PAW DFT in our DFT code, with a cutoff of 510 eV (around which the plane waves fade out), a 2×2 mesh of k-points shifted from Γ by 0.5 and 0.5 of a step, Gaussian smearing of 0.02 eV and a dipole correction. Each gas is one molecule in a box, at the same cutoff. Structures were converged on r²SCAN+rVV10's own forces, to 0.03 eV/Å unless a doubt says otherwise, by our optimiser, in which a learned potential only chooses the next point. Each energy is then a single point with a search for lower electronic states, magnetic ones included. The values in HSE06-D3(BJ), rev-vdW-DF2 and RPBE are such single points on r²SCAN+rVV10's structures, and not those methods' own minima or saddles. RPBE has no dispersion term, so can put a state that dispersion binds, as it does a large adsorbed molecule, far too high.", "search": "Paths were searched with the potential PET-MAD (PET-MAD-S 1.6, learned from r²SCAN without spin), with D3(BJ) added. From 2 choices of reacting atoms it relaxed 97 poses with the bonds half made, tried to climb from 10 of them to saddles, and drove the bonds from 10 other starts, and found 7 paths, repeats included. The choices were of these sorts: SiHCl₂ goes to the Si atom and H to the Ge atom; SiHCl₂ goes to the Ge atom and H to the Si atom. 3 of the lowest paths were then tried in DFT. The record gives one that runs downhill from the gas if there is one, and otherwise the lowest, preferring those without side reactions. Each saddle has a negative curvature in DFT, and was followed down on both sides. A lower path, or another reaction altogether, may exist. Any barrier between the gas and the path's start wasn't searched for in DFT.", "clusters": "A value “on a cluster” is the slab's in HSE06-D3(BJ), plus the named method's less HSE06-D3(BJ)'s on H14Cl2GeSi6, which is cut from each structure around the reacting atoms, with H on its 10 cut bonds. A gas is its own cluster. Those runs are our DFT code's, all-electron and scalar-relativistic, with the functionals in x2c-TZVPPall with added diffuse functions, and with no counterpoise correction. CCSD(T) is on restricted Hartree–Fock orbitals, with a frozen core and frozen natural orbitals, in x2c-TZVPPall, and MP2 adds the step to x2c-QZVPPall with diffuse functions, without extrapolating. Whatever the cluster leaves out, such as most of a molecule's binding by dispersion, stays the hybrid's. As a test of the cut, the change from r²SCAN+rVV10 to HSE06-D3(BJ) in the barrier differs by 0.04 eV between cluster and slab, or 12% of that value.", "zero_point_terms": "They are harmonic, from the vibrations of 13 atoms at and around the reacting bonds, with all the others held. Each is for r²SCAN+rVV10's own states, and needn't suit a method whose value is between others.", "warnings": "The optimiser's points go through the program's interface for dynamics, which can warn of a trajectory's energy whenever the search jumps to an unrelated structure. A real change of electronic state at a given structure shows against its single point, and is then listed as a doubt."}, "known_errors": ["This sort of step missed our check against measurements. Against 3 measured activation energies of hydrides' and HCl's sticking on Si(001) and Ge(001), with zero-point terms added and the lowest of our mechanisms for each, r²SCAN+rVV10 was off by 0.33 eV on average (98% of their mean size), and too low in each. On the same structures the error was 0.26 eV (77%) in HSE06-D3(BJ), 0.21 eV (62%) in rev-vdW-DF2, 0.19 eV (57%) in RPBE. An apparent activation energy of sticking is only a rough measure of the saddle's energy from the gas.", "In 94 random steps of this kind, a second search with two to four times the tries found a path more than 0.1 eV lower, or one with no barrier, in 6, where barriers averaged 1.0 eV. Six slower ones hadn't ended, and neither search can find a mechanism that wasn't among its routes.", "On our structures, mostly of non-metals, VASP's single points repeated 133 of r²SCAN+rVV10's barriers to 0.008 eV on average (1% of their mean size), and 159 reaction energies to 0.012 eV (1%). A finer k-mesh moved such values by under 0.01 eV on average (under 1%), and by 0.17 eV at most.", "Energies are electronic ones, extrapolated to no smearing, with no zero-point, thermal or entropy terms and no spin–orbit coupling. They hold for this slab and coverage, and the slab's size wasn't varied for this case."], "reacting_bonds": {"site_and_mechanism": "SiHCl₂ goes to the Ge atom and H to the Si atom", "bonds_to_form": ["Si83–Ge2", "H86–Si5"], "bonds_to_break": ["Si83–H86"]}, "outcome": "One saddle was found on the path.", "values": [{"quantity": "barrier", "definition": "The energy of the saddle less that of the adsorbed complex. The path itself starts 0.04 eV above the latter, and no barrier between those two was calculated.", "eV": {"r²SCAN+rVV10": 0.34, "CCSD(T) on a cluster": 0.53, "HSE06-D3(BJ)": 0.43, "rev-vdW-DF2": 0.45, "RPBE": 0.48, "ωB97M-V on a cluster": 0.53}, "agreement": "The slab's 3 methods with dispersion span 0.11 eV, or 32% of r²SCAN+rVV10's value.", "zero_point_term_to_add_eV": {"r²SCAN+rVV10": -0.01}}, {"quantity": "saddle's energy from the gas", "definition": "The energy of the saddle less that of the reactants apart. It's negative where the saddle lies below the gas's level.", "eV": {"r²SCAN+rVV10": -0.06, "CCSD(T) on a cluster": 0.1, "HSE06-D3(BJ)": -0.15, "rev-vdW-DF2": 0.07, "RPBE": 0.75, "ωB97M-V on a cluster": 0.04}, "agreement": "The slab's 3 methods with dispersion disagree on the sign, and span 0.22 eV. RPBE, without dispersion, has the opposite sign to r²SCAN+rVV10. CCSD(T) on a cluster has the opposite sign to r²SCAN+rVV10. ωB97M-V on a cluster has the opposite sign to r²SCAN+rVV10.", "zero_point_term_to_add_eV": {"r²SCAN+rVV10": 0.0}}, {"quantity": "reverse barrier", "definition": "The energy of the saddle less that of the path's end.", "eV": {"r²SCAN+rVV10": 2.11, "CCSD(T) on a cluster": 2.36, "HSE06-D3(BJ)": 2.17, "rev-vdW-DF2": 1.96, "RPBE": 1.93, "ωB97M-V on a cluster": 2.32}, "agreement": "The slab's 3 methods with dispersion span 0.21 eV, or 10% of r²SCAN+rVV10's value.", "zero_point_term_to_add_eV": {"r²SCAN+rVV10": -0.04}}, {"quantity": "largest rise", "definition": "Each method's own largest rise from one state to a later one, between the reactants and the products, among the states that it calculated. In r²SCAN+rVV10 it's from the adsorbed complex to the saddle.", "eV": {"r²SCAN+rVV10": 0.34, "CCSD(T) on a cluster": 0.53, "HSE06-D3(BJ)": 0.43, "rev-vdW-DF2": 0.45, "RPBE": 0.75, "ωB97M-V on a cluster": 0.53}, "agreement": "The slab's 3 methods with dispersion span 0.11 eV, or 32% of r²SCAN+rVV10's value.", "zero_point_term_to_add_eV": {"r²SCAN+rVV10": -0.01}}, {"quantity": "adsorption energy", "definition": "The energy of the adsorbed complex less that of the reactants apart. It's negative where the gas binds, before it reacts. Only places near the reacting sites were searched.", "eV": {"r²SCAN+rVV10": -0.4, "CCSD(T) on a cluster": -0.43, "HSE06-D3(BJ)": -0.58, "rev-vdW-DF2": -0.38, "RPBE": 0.27, "ωB97M-V on a cluster": -0.49}, "agreement": "The slab's 3 methods with dispersion agree on the sign, and span 0.20 eV, or 50% of r²SCAN+rVV10's value. RPBE, without dispersion, has the opposite sign to r²SCAN+rVV10.", "zero_point_term_to_add_eV": {"r²SCAN+rVV10": 0.0}}, {"quantity": "reaction energy", "definition": "The energy of the path's end less that of the reactants apart. It's negative where the step releases energy. The product is the minimum in which this path ends, and may not be the lowest.", "eV": {"r²SCAN+rVV10": -2.17, "CCSD(T) on a cluster": -2.26, "HSE06-D3(BJ)": -2.32, "rev-vdW-DF2": -1.89, "RPBE": -1.19, "ωB97M-V on a cluster": -2.27}, "agreement": "The slab's 3 methods with dispersion agree on the sign, and span 0.43 eV, or 20% of r²SCAN+rVV10's value. RPBE, without dispersion, has the same sign as r²SCAN+rVV10.", "zero_point_term_to_add_eV": {"r²SCAN+rVV10": 0.04}}], "rate_constants": {"about": "log₁₀ of rates in s⁻¹ over one saddle at one site, by harmonic transition-state theory. Each takes its method's energies, and r²SCAN+rVV10's quantum vibrations of the atoms that the zero-point terms cover, with those under 50 cm⁻¹ raised to that. The spread is that of the methods with dispersion. It isn't the whole error, since tunnelling, other paths, anharmonic motion and the other atoms' entropy are left out. None is given where a barrier is too low for the theory, or from a molecule that the method binds by under 3kT. They haven't been checked against measurements, and aren't rates of growth or etching.", "tables": [{"of": "From the gas over the saddle. It's for a free site and an ideal gas at 1 Torr, and holds while adsorbed molecules mostly desorb again. None is given where they would mostly fill the site.", "rates": [{"celsius": 400, "log10_per_second": {"r²SCAN+rVV10": 0.9, "CCSD(T) on a cluster": -0.4, "HSE06-D3(BJ)": 1.5, "rev-vdW-DF2": -0.1, "RPBE": -5.2, "ωB97M-V on a cluster": 0.1}, "spread_in_decades": 1.9}, {"celsius": 600, "log10_per_second": {"r²SCAN+rVV10": 0.9, "CCSD(T) on a cluster": 0.0, "HSE06-D3(BJ)": 1.5, "rev-vdW-DF2": 0.2, "RPBE": -3.7, "ωB97M-V on a cluster": 0.3}, "spread_in_decades": 1.5}, {"celsius": 800, "log10_per_second": {"r²SCAN+rVV10": 1.0, "CCSD(T) on a cluster": 0.3, "HSE06-D3(BJ)": 1.4, "rev-vdW-DF2": 0.4, "RPBE": -2.8, "ωB97M-V on a cluster": 0.5}, "spread_in_decades": 1.1}, {"celsius": 1000, "log10_per_second": {"r²SCAN+rVV10": 1.1, "CCSD(T) on a cluster": 0.5, "HSE06-D3(BJ)": 1.5, "rev-vdW-DF2": 0.6, "RPBE": -2.1, "ωB97M-V on a cluster": 0.7}, "spread_in_decades": 1.0}]}, {"of": "From the adsorbed complex over the saddle. The molecule can desorb instead, so this doesn't rank gases by how readily they react.", "rates": [{"celsius": 400, "log10_per_second": {"r²SCAN+rVV10": 9.2, "CCSD(T) on a cluster": 7.7, "HSE06-D3(BJ)": 8.5, "rev-vdW-DF2": 8.4, "RPBE": null, "ωB97M-V on a cluster": 7.7}, "spread_in_decades": 1.5}, {"celsius": 600, "log10_per_second": {"r²SCAN+rVV10": 9.7, "CCSD(T) on a cluster": 8.6, "HSE06-D3(BJ)": 9.2, "rev-vdW-DF2": 9.1, "RPBE": null, "ωB97M-V on a cluster": 8.6}, "spread_in_decades": 1.1}, {"celsius": 800, "log10_per_second": {"r²SCAN+rVV10": 10.1, "CCSD(T) on a cluster": 9.2, "HSE06-D3(BJ)": 9.7, "rev-vdW-DF2": 9.6, "RPBE": null, "ωB97M-V on a cluster": 9.2}, "spread_in_decades": 0.9}, {"celsius": 1000, "log10_per_second": {"r²SCAN+rVV10": 10.3, "CCSD(T) on a cluster": 9.6, "HSE06-D3(BJ)": 10.0, "rev-vdW-DF2": 9.9, "RPBE": null, "ωB97M-V on a cluster": 9.6}, "spread_in_decades": 0.7}]}, {"of": "Backwards from the path's end over the saddle.", "rates": [{"celsius": 400, "log10_per_second": {"r²SCAN+rVV10": -2.7, "CCSD(T) on a cluster": -4.6, "HSE06-D3(BJ)": -3.1, "rev-vdW-DF2": -1.6, "RPBE": -1.4, "ωB97M-V on a cluster": -4.3}, "spread_in_decades": 3.0}, {"celsius": 600, "log10_per_second": {"r²SCAN+rVV10": 0.9, "CCSD(T) on a cluster": -0.6, "HSE06-D3(BJ)": 0.5, "rev-vdW-DF2": 1.7, "RPBE": 1.9, "ωB97M-V on a cluster": -0.3}, "spread_in_decades": 2.3}, {"celsius": 800, "log10_per_second": {"r²SCAN+rVV10": 3.1, "CCSD(T) on a cluster": 2.0, "HSE06-D3(BJ)": 2.9, "rev-vdW-DF2": 3.8, "RPBE": 4.0, "ωB97M-V on a cluster": 2.1}, "spread_in_decades": 1.8}, {"celsius": 1000, "log10_per_second": {"r²SCAN+rVV10": 4.7, "CCSD(T) on a cluster": 3.7, "HSE06-D3(BJ)": 4.4, "rev-vdW-DF2": 5.3, "RPBE": 5.4, "ωB97M-V on a cluster": 3.8}, "spread_in_decades": 1.6}]}]}, "notes": ["HSE06-D3(BJ)'s values, and those on a cluster that build on them, are less sure, since the program warned of the adsorbed complex (dispersion reference change)."], "states": {"about": "All of these are r²SCAN+rVV10's, unless a key names another method. An atom's number is its place in the cell, and a bonded neighbour is any atom within about 1.3 times the sum of the covalent radii, which at a saddle can be a mere contact. Energies count from the surface before the step, with any arriving gas far away. An imaginary wavenumber is from DFT's curvature along a direction that the optimiser's model gave, so its size is a lower limit. Stiff vibrations are the harmonic ones above 1300 cm⁻¹, of the atoms around the reacting bonds alone. Bader's charges are left out where their basins were doubtful, and on a slab with covalent bonds between like atoms, where their signs can mislead. Löwdin's are on another scale, and are too positive by the electrons that their orbitals miss, as their mean shows. A slab's gap and edges are those of the whole thin slab at its k-points, surface states and underside included, so they aren't the material's own. Those points omit Γ, so they can overstate even the slab's gap, and serve only to compare states. Where a molecule has no bound empty level, its LUMO is a state of its box. The dipole is the whole cell's, and is positive where its positive end is on top.", "in_order": [{"state": "the surface before the step", "is": "a minimum", "stiff_vibrations_per_cm": [2132, 2157], "bonded_neighbours_Å": {"Ge2": "Si5 2.35, Si4 2.44, Si14 2.51", "Si5": "Si17 2.33, Si3 2.33, Ge2 2.35"}, "loewdin_charges_e": {"Ge2": -0.17, "Si5": 0.23, "mean of all atoms": 0.04}, "gap_eV": {"r²SCAN+rVV10": 1.13, "HSE06-D3(BJ)": 1.54}, "band_edges_from_the_vacuum_eV": {"r²SCAN+rVV10": {"highest_filled": -5.25, "lowest_empty": -4.12}, "HSE06-D3(BJ)": {"highest_filled": -5.45, "lowest_empty": -3.91}}, "dipole_e_Å": -0.06}, {"state": "the arriving gas", "is": "a molecule of SiH₂Cl₂", "lengths_Å": {"Si83–H86": 1.47}, "stiff_vibrations_per_cm": [2268, 2280], "bonded_neighbours_Å": {"Si83": "H86 1.47, H87 1.47, Cl84 2.04, Cl85 2.04", "H86": "Si83 1.47"}, "loewdin_charges_e": {"Si83": 0.97, "H86": -0.08, "mean of all atoms": 0.07}, "homo_lumo_gap_eV": {"r²SCAN+rVV10": 7.38, "HSE06-D3(BJ)": 8.03}}, {"state": "the adsorbed complex", "is": "a minimum off the path, the lowest that was found with the gas whole, which may lie at another site", "energy_eV": -0.4, "lengths_Å": {"Si83–H86": 1.51, "H86–Si5": 2.11, "Si83–Si5": 3.28}, "stiff_vibrations_per_cm": [1966, 2122, 2167, 2291], "bonded_neighbours_Å": {"Si5": "Si17 2.34, Si3 2.34, Ge2 2.37", "Si83": "H87 1.47, H86 1.51, Cl84 2.03, Cl85 2.03", "H86": "Si83 1.51"}, "loewdin_charges_e": {"Si5": 0.23, "Si83": 0.96, "H86": -0.11, "mean of all atoms": 0.04}, "gap_eV": {"r²SCAN+rVV10": 1.3, "HSE06-D3(BJ)": 1.71}, "dipole_e_Å": 0.0}, {"state": "the path's start", "is": "a minimum", "energy_eV": -0.36, "lengths_Å": {"Si83–Ge2": 3.77, "H86–Si5": 2.02, "Si83–H86": 1.52}}, {"state": "the saddle", "is": "a saddle", "energy_eV": -0.06, "lengths_Å": {"Si83–Ge2": 2.85, "H86–Si5": 1.61, "Si83–H86": 1.74}, "angles_deg": {"H86–Si83–Ge2": 81, "Si83–H86–Si5": 100}, "imaginary_wavenumber_per_cm": 96, "stiff_vibrations_per_cm": [1675, 2152, 2161, 2261], "bonded_neighbours_Å": {"Ge2": "Si5 2.41, Si4 2.42, Si14 2.43, Si83 2.85", "Si5": "H86 1.61, Si17 2.36, Si3 2.37, Si83 2.57, Ge2 2.41", "Si83": "H87 1.47, H86 1.74, Cl85 2.03, Cl84 2.08, Si5 2.57, Ge2 2.85", "H86": "Si5 1.61, Si83 1.74"}, "loewdin_charges_e": {"Ge2": -0.25, "Si5": 0.17, "Si83": 0.94, "H86": -0.03, "mean of all atoms": 0.04}, "gap_eV": {"r²SCAN+rVV10": 1.6, "HSE06-D3(BJ)": 2.01}, "dipole_e_Å": -0.13}, {"state": "the path's end", "is": "a minimum", "energy_eV": -2.17, "lengths_Å": {"Si83–Ge2": 2.4, "H86–Si5": 1.49, "Si83–H86": 3.96}, "stiff_vibrations_per_cm": [2163, 2166, 2172, 2246], "bonded_neighbours_Å": {"Ge2": "Si5 2.38, Si4 2.38, Si14 2.40, Si83 2.40", "Si5": "H86 1.49, Si3 2.34, Si17 2.35, Ge2 2.38", "Si83": "H87 1.48, Cl84 2.06, Cl85 2.06, Ge2 2.40", "H86": "Si5 1.49"}, "loewdin_charges_e": {"Ge2": -0.14, "Si5": 0.18, "Si83": 0.81, "H86": -0.05, "mean of all atoms": 0.04}, "gap_eV": {"r²SCAN+rVV10": 2.05, "HSE06-D3(BJ)": 2.49}, "dipole_e_Å": -0.2}]}, "structures": {"about": "Positions in Å of the reacting groups and the atoms that hold them, with the vacuum along +z. The slab is periodic in its plane, so two bonded atoms may be printed a cell apart. The minima and saddles are r²SCAN+rVV10's.", "the path's start": "Ge2 3.76 1.10 15.30; Si3 7.67 1.34 14.81; Si4 1.95 2.68 14.88; Si5 5.59 2.41 14.56; Si14 3.88 0.06 13.05; Si17 5.75 4.11 12.96; Si83 5.85 3.22 17.61; Cl84 7.36 4.19 18.54; Cl85 4.05 3.81 18.33; H86 5.90 3.62 16.14; H87 6.01 1.76 17.74", "the saddle": "Ge2 3.74 1.14 15.20; Si3 7.70 1.36 14.83; Si4 1.94 2.72 14.87; Si5 5.64 2.52 14.63; Si14 3.85 0.01 13.04; Si17 5.77 4.14 12.93; Si83 5.47 2.23 17.18; Cl84 7.15 3.12 18.02; Cl85 3.88 3.08 18.13; H86 5.67 3.44 15.95; H87 5.68 0.83 17.55", "the path's end": "Ge2 3.84 1.37 14.95; Si3 7.70 1.37 14.87; Si4 1.89 2.74 14.89; Si5 5.80 2.73 14.89; Si14 3.84 -0.02 12.99; Si17 5.77 4.08 12.97; Si83 3.84 0.33 17.11; Cl84 5.52 0.92 18.14; Cl85 2.21 1.00 18.16; H86 5.80 3.62 16.09; H87 3.80 -1.14 17.19"}, "run_times": ["relaxations with the learned potential PET-MAD and D3(BJ) (82 atoms): 34 s on 8 vCPUs (AMD EPYC).", "r²SCAN+rVV10 relaxation in our DFT code, with the learned potential PET-MAD choosing the steps, 6 runs (82 to 87 atoms): 39 to 129 s each on 16 vCPUs (AMD EPYC, Intel Xeon).", "r²SCAN+rVV10 single point in our DFT code, with a search for lower electronic states, 9 runs (82 to 87 atoms): 67 to 104 s each on 16 vCPUs (AMD EPYC).", "search for the step's paths with the learned potential PET-MAD and D3(BJ) (87 atoms): 1,551 s on 16 vCPUs (AMD EPYC).", "r²SCAN+rVV10 relaxation of a molecule in our DFT code, with the learned potential PET-MAD choosing the steps (5 atoms): 17 s on 8 vCPUs (AMD EPYC).", "r²SCAN+rVV10 single point of a molecule in our DFT code, with a search for lower electronic states (5 atoms): 21 s on 8 vCPUs (AMD EPYC).", "r²SCAN+rVV10 search for saddles and their ends in our DFT code, with the learned potential PET-MAD choosing the steps (87 atoms): 506 s on 16 vCPUs (AMD EPYC).", "rev-vdW-DF2 single point of a molecule in our DFT code, with a search for lower electronic states (5 atoms): 11 s on 8 vCPUs (AMD EPYC).", "RPBE single point of a molecule in our DFT code, with a search for lower electronic states (5 atoms): 7 s on 8 vCPUs (AMD EPYC).", "HSE06-D3(BJ) single point of a molecule in our DFT code, with a search for lower electronic states (5 atoms): 16 s on 8 vCPUs (AMD EPYC).", "rev-vdW-DF2 single point in our DFT code, with a search for lower electronic states (82 atoms): 81 s on 16 vCPUs (AMD EPYC).", "RPBE single point in our DFT code, with a search for lower electronic states (82 atoms): 46 s on 16 vCPUs (AMD EPYC).", "HSE06-D3(BJ) single point in our DFT code, with a search for lower electronic states (82 atoms): 14 s on one H200.", "rev-vdW-DF2 single points on 3 structures in our DFT code, with a search for lower electronic states (87 atoms): 143 s on 16 vCPUs (AMD EPYC).", "RPBE single points on 3 structures in our DFT code, with a search for lower electronic states (87 atoms): 154 s on 16 vCPUs (AMD EPYC).", "HSE06-D3(BJ) single points on 3 structures in our DFT code, with a search for lower electronic states (87 atoms): 57 s on one H200.", "r²SCAN+rVV10 force constants by finite differences in our DFT code, 4 runs (82 to 87 atoms): 391 to 590 s each on 16 vCPUs (AMD EPYC).", "r²SCAN+rVV10 force constants by finite differences in our DFT code (5 atoms): 58 s on 8 vCPUs (AMD EPYC).", "single points of a molecule or a capped cluster in HSE06-D3(BJ), ωB97M-V, r²SCAN+rVV10, in a triple-zeta basis, in our DFT code, 5 runs (5 to 23 atoms): 3 to 46 s each on 8 vCPUs (AMD EPYC, Intel Xeon).", "CCSD(T) of a molecule or a capped cluster in a triple-zeta basis, with MP2 in a quadruple-zeta one, in our DFT code (18 atoms): 55 s on 16 vCPUs (AMD EPYC).", "CCSD(T) of a molecule or a capped cluster in a triple-zeta basis, with MP2 in a quadruple-zeta one, in our DFT code (5 atoms): 5 s on 8 vCPUs (AMD EPYC).", "CCSD(T) of a molecule or a capped cluster in a triple-zeta basis, with MP2 in a quadruple-zeta one, in our DFT code, 3 runs (23 atoms): 83 to 146 s each on 32 vCPUs (AMD EPYC)."]}